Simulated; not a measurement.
{"formula": "UB12", "space_group": "Fm-3m", "property": "magnetic ground state among collinear orders", "method": {"name": "r²SCAN", "program": "dft", "known_error": "On compounds of Ce, Yb and the actinides in our tests, it told rightly whether a magnet has a net moment or is an antiferromagnet in 29 of 41, and gave moments to 30 of 43 that have no magnetic order."}, "notes": ["The moments are spins alone, and a site's is that within a sphere whose radius is about 0.4 of its atom's shortest bond.", "The values with spin–orbit coupling rest on a further run, with no atom moved and the spins started along c. All the others leave it out.", "A partly filled 5f shell has several states in r²SCAN, and a calculation can end in one that is up to 0.1 eV per atom above the lowest, with another gap and another ranking of the magnetic orders. In our tests, r²SCAN's volumes for metals with moments on uranium ran from 4% too small to 7% too large.", "The moments on uranium are the spins alone, without the orbital moment, which opposes the spin and is usually as large or larger. The real moments on uranium, and their order, may be quite different, and in many such metals they vanish.", "DFT can miss strong correlation in the 5f bands of uranium, so the real states at the Fermi level may be quite different."], "caution": "Some of these results are doubtful; see the notes after them.", "structure": {"cell": {"a": 7.449}, "sites": [["U", "4a", 0, 0, 0], ["B", "48i", 0.5, 0.1696, 0.1696]], "relaxed_in": "r²SCAN", "starting_structure": "a measured one from the Crystallography Open Database"}, "values": {"magnetic_order": "antiferromagnetic", "kind_of_order_is_decided_in_this_method": true, "net_moment_μB_per_formula_unit": 0.0, "site_moments_μB": {"U": [0.92, -0.92]}, "with_spin_orbit": {"sizes_of_spin_moments_μB": {"U": 0.44}}, "without_it_on_the_same_k_points": {"sizes_of_spin_moments_μB": {"U": 0.92}}, "list_of_orders": [{"order": "the ground state's order (spins opposed in half of the U–U pairs at 5.26 Å)", "energy_meV_per_magnetic_atom": -14.3}, {"order": "no moments", "energy_meV_per_magnetic_atom": 0}]}, "measured": ["Measurements find no magnetic order (quoted by Yamagami and Hasegawa, Journal of the Physical Society of Japan, 1991)."], "ground_state": {"method": "r²SCAN", "program": "dft", "energy_above_hull_meV_per_atom": 0}, "notes_on_the_results": {"notes": ["By their coarse meshes of k-points, the list's energies can be several meV off.", "Spins are opposed in half of the U–U pairs at 5.27 Å and in all at 7.45 Å. The spins form alternating (111) layers, 4.3 Å apart. Only some starts reach its moments, and DFT often gives such a metal moments that the real one lacks, so this one's may not be real.", "This is the lowest state found from five collinear starts. The list's distances and energies, per U, are from rougher runs with fewer k-points, on the structure relaxed from parallel spins. With the two compared states relaxed and with the full k-points, this state lies 17.7 meV per U below the state without moments.", "Spin–orbit coupling takes the ground state's density of states at the Fermi level from 0.24 to 0.30 per eV per atom."]}}